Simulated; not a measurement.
{"material": "amorphous Be₀.₉Si₀.₁O₁.₁ on Si", "family": "amorphous insulators on silicon, germanium and other cubic channels", "design": {"channel": "Si", "host": "Be", "guest": "Si", "share": 0.1, "nitrogen": 0}, "what": "one periodic stack of amorphous Be₀.₉Si₀.₁O₁.₁ and Si(001), with two interfaces", "formula": "Be68O100Si96", "method": "A stack is periodic, with two abrupt interfaces on Si(001), and has no native oxide, interlayer, hydrogen or fixed charge. The insulator has just enough extra anions to take the electrons of the faces' cut bonds. The insulator was melted and quenched between the faces by the learned potential PET-MAD, with every mass set to 25 u, under restraints that keep the channel whole, its back bonds free of anions, the anions apart and the film unpolarised. Then r²SCAN relaxed it for up to about eight steps at one k-point, with the channel's inner planes held, and lined up the two sides by the potentials at their atoms. The insulator's edges are medians over 6 cells of the glass alone, which PET-MAD quenched and r²SCAN relaxed. They are from PBE0 with 1/ε∞ of exact exchange, in one snapshot of PET-MAD's zero-point and 300 K vibrations. The channel's edges are HSE06's at r²SCAN's lattice, with the valence edge raised as spin–orbit coupling raises r²SCAN's. The code is our DFT code, but for the channel's lattice and spin–orbit shift and the glass's ε∞, which are VASP's.", "check_against_measurements": {"summary": "This method failed its check, against internal photoemission from one group on 12 channels and photoemission from seven groups on silicon. Between channels, a change in the insulator's conduction edge over the channel's valence edge was 0.68 eV off (root mean square), where 0.5 was allowed and predicting no change gives 0.70. A change of insulator was 0.69 eV off for electrons, against 0.64, and 0.87 for holes, against 0.92. Without silica, both were about twice as far off as predicting no change. Against internal photoemission, the conduction edges of insulators other than silica lay 0.5 eV too low on silicon, on average, and 0.5 eV too high on germanium. Barriers for holes were 0.7 eV too high on average, and Al₂O₃'s and HfO₂'s on silicon 0.9 to 2.3 eV too high. Nine of the alloy channels weren't compared, SiGe among them. The channel's gap, which the barrier for electrons subtracts, is unchecked, as are the density, the permittivity and the bonds.", "properties": {}}, "caveats": ["The potential feels no long-range field, and it sets where the ions near the interface end up, and so the interface's dipole. Melting eight pairs again in r²SCAN moved their mean barriers by up to 0.7 eV, and the standard errors leave that out.", "A stack has a gap if r²SCAN gives it over 0.3 eV at its one k-point. The others are averaged in, and the mean is unsound if they are the majority.", "By our own rule, a cell is partly crystallised if its cations' strongest Bragg peak is over half a perfect crystal's. Glassy ones have 0.15 to 0.4 of it, and some lie between.", "The hybrid's gaps of these glasses can miss those of real films by about 2 eV either way. Silica's is 9.9 eV against a measured 8.9 (Afanas'ev and Stesmans, 2000)."], "this_stack": {"electron_barrier_ev": 2.46, "hole_barrier_ev": 4.906, "r2scan_gap_at_one_k_point_ev": 1.264}, "mean_of_all_stacks": {"electron_barrier_ev": 2.328, "hole_barrier_ev": 5.038, "percent_with_a_gap": 100.0}, "partly_crystallised": false, "strongest_bragg_peak_of_the_cations": 0.146, "mean_atom_of_the_channel_faces": {"bonds_to_insulator_anions": 2.0, "bonds_to_insulator_cations": 0.0, "bonds_along_the_face": 0.0, "share_with_under_four_bonds": 0.0}, "largest_force_left_ev_angstrom": 0.254, "quench_ps": 14.4, "structure_from_learned_potential": {"lattice_angstrom": [[10.88, 0.0, 0.0], [0.0, 10.88, 0.0], [0.0, 0.0, 30.124]], "sites_fractional": [["Si", 0.0226, 0.0173, 0.4499], ["Si", 0.2169, 0.2332, 0.4466], ["Si", 0.0215, 0.5196, 0.4477], ["Si", 0.2209, 0.7346, 0.4587], ["Si", 0.5193, 0.0117, 0.4539], ["Si", 0.7297, 0.2185, 0.4544], ["Si", 0.5166, 0.5121, 0.4543], ["Si", 0.7251, 0.7178, 0.4518], ["Si", 0.1201, 0.3761, 0.4015], ["Si", 0.3778, 0.1265, 0.4089], ["Si", 0.1289, 0.8736, 0.4069], ["Si", 0.3713, 0.6268, 0.4122], ["Si", 0.6213, 0.3658, 0.4093], ["Si", 0.8719, 0.1187, 0.4071], ["Si", 0.6224, 0.8681, 0.4082], ["Si", 0.8718, 0.6225, 0.4054], ["Si", 0.9923, 0.2477, 0.3604], ["Si", 0.2546, 0.9989, 0.3623], ["Si", 0.9984, 0.7512, 0.3617], ["Si", 0.2539, 0.5022, 0.3617], ["Si", 0.4973, 0.2497, 0.3615], ["Si", 0.7472, 0.9945, 0.3621], ["Si", 0.4937, 0.7482, 0.3629], ["Si", 0.7478, 0.493, 0.3622], ["Si", 0.125, 0.125, 0.316], ["Si", 0.375, 0.375, 0.316], ["Si", 0.125, 0.625, 0.316], ["Si", 0.375, 0.875, 0.316], ["Si", 0.625, 0.125, 0.316], ["Si", 0.875, 0.375, 0.316], ["Si", 0.625, 0.625, 0.316], ["Si", 0.875, 0.875, 0.316], ["Si", 0.0, 0.0, 0.2709], ["Si", 0.25, 0.25, 0.2709], ["Si", 0.0, 0.5, 0.2709], ["Si", 0.25, 0.75, 0.2709], ["Si", 0.5, 0.0, 0.2709], ["Si", 0.75, 0.25, 0.2709], ["Si", 0.5, 0.5, 0.2709], ["Si", 0.75, 0.75, 0.2709], ["Si", 0.125, 0.375, 0.2257], ["Si", 0.375, 0.125, 0.2257], ["Si", 0.125, 0.875, 0.2257], ["Si", 0.375, 0.625, 0.2257], ["Si", 0.625, 0.375, 0.2257], ["Si", 0.875, 0.125, 0.2257], ["Si", 0.625, 0.875, 0.2257], ["Si", 0.875, 0.625, 0.2257], ["Si", 0.0, 0.25, 0.1806], ["Si", 0.25, 0.0, 0.1806], ["Si", 0.0, 0.75, 0.1806], ["Si", 0.25, 0.5, 0.1806], ["Si", 0.5, 0.25, 0.1806], ["Si", 0.75, 0.0, 0.1806], ["Si", 0.5, 0.75, 0.1806], ["Si", 0.75, 0.5, 0.1806], ["Si", 0.125, 0.125, 0.1354], ["Si", 0.375, 0.375, 0.1354], ["Si", 0.125, 0.625, 0.1354], ["Si", 0.375, 0.875, 0.1354], ["Si", 0.625, 0.125, 0.1354], ["Si", 0.875, 0.375, 0.1354], ["Si", 0.625, 0.625, 0.1354], ["Si", 0.875, 0.875, 0.1354], ["Si", 0.0003, 1.0, 0.0906], ["Si", 0.2508, 0.2509, 0.0885], ["Si", 0.9981, 0.5028, 0.0898], ["Si", 0.2568, 0.7443, 0.0899], ["Si", 0.4917, 0.0092, 0.0917], ["Si", 0.7498, 0.2496, 0.0906], ["Si", 0.5008, 0.4989, 0.0877], ["Si", 0.7506, 0.7493, 0.0905], ["Si", 0.1217, 0.3743, 0.0448], ["Si", 0.3791, 0.1344, 0.0407], ["Si", 0.129, 0.8739, 0.0485], ["Si", 0.3821, 0.6243, 0.0396], ["Si", 0.6289, 0.3729, 0.0435], ["Si", 0.8774, 0.1261, 0.0459], ["Si", 0.6202, 0.8813, 0.0521], ["Si", 0.875, 0.6301, 0.0432], ["Si", 0.9775, 0.2687, 0.9993], ["Si", 0.27, 0.9783, 0.0042], ["Si", 0.0255, 0.738, 0.0013], ["Si", 0.2233, 0.5182, 0.0], ["Si", 0.5352, 0.2303, 0.9932], ["Si", 0.7285, 0.0144, 0.0072], ["Si", 0.4908, 0.7872, 0.001], ["Si", 0.7735, 0.4802, 0.9999], ["O", 0.968, 0.4519, 0.4897], ["O", 0.7346, 0.7008, 0.7468], ["O", 0.236, 0.4312, 0.7992], ["O", 0.3103, 0.0015, 0.5573], ["O", 0.9413, 0.9832, 0.6245], ["Be", 0.781, 0.8374, 0.7337], ["O", 0.7851, 0.5727, 0.8631], ["O", 0.6677, 0.2605, 0.5801], ["O", 0.3795, 0.77, 0.5719], ["Be", 0.4605, 0.9269, 0.8664], ["O", 0.8501, 0.4207, 0.5635], ["Be", 0.6026, 0.3304, 0.6307], ["O", 0.0179, 0.7024, 0.8746], ["O", 0.4141, 0.7935, 0.875], ["Be", 0.937, 0.3714, 0.7323], ["O", 0.7467, 0.0453, 0.8379], ["O", 0.5491, 0.1864, 0.8604], ["O", 0.4494, 0.9629, 0.4982], ["Be", 0.8681, 0.3896, 0.5136], ["Be", 0.7583, 0.8977, 0.814], ["Be", 0.6883, 0.4169, 0.7009], ["Be", 0.1038, 0.7578, 0.911], ["O", 0.1091, 0.8196, 0.6915], ["O", 0.3065, 0.2463, 0.8513], ["Be", 0.9353, 0.162, 0.7091], ["Be", 0.9072, 0.7799, 0.868], ["O", 0.5614, 0.4454, 0.724], ["Be", 0.3604, 0.3502, 0.6432], ["Si", 0.6635, 0.5961, 0.6293], ["Si", 0.4254, 0.8967, 0.7692], ["Be", 0.2112, 0.0048, 0.593], ["O", 0.0194, 0.2077, 0.954], ["Be", 0.949, 0.3446, 0.5883], ["O", 0.3737, 0.4826, 0.8738], ["Be", 0.0854, 0.6364, 0.6188], ["Be", 0.3494, 0.3672, 0.827], ["O", 0.7881, 0.7794, 0.4938], ["O", 0.0486, 0.1716, 0.6775], ["O", 0.7312, 0.5553, 0.6749], ["O", 0.0642, 0.0391, 0.7859], ["O", 0.1197, 0.6245, 0.465], ["O", 0.3924, 0.5532, 0.756], ["Be", 0.7843, 0.3169, 0.7753], ["Be", 0.5343, 0.9667, 0.6789], ["Be", 0.3226, 0.0081, 0.7046], ["Be", 0.8632, 0.9982, 0.8636], ["O", 0.5846, 0.6344, 0.8909], ["O", 0.8258, 0.0943, 0.6919], ["O", 0.5908, 0.9533, 0.8935], ["O", 0.4967, 0.8951, 0.6353], ["O", 0.9208, 0.0112, 0.9083], ["Be", 0.5146, 0.4666, 0.7726], ["O", 0.1302, 0.125, 0.5969], ["Be", 0.1876, 0.0199, 0.7608], ["O", 0.1198, 0.6247, 0.99], ["O", 0.0543, 0.4033, 0.7087], ["Be", 0.5223, 0.2196, 0.5789], ["O", 0.6189, 0.0595, 0.6566], ["Be", 0.5627, 0.2961, 0.898], ["O", 0.2712, 0.8891, 0.7601], ["Be", 0.2772, 0.5933, 0.6605], ["O", 0.9106, 0.8397, 0.5642], ["O", 0.0726, 0.2704, 0.8242], ["Be", 0.1758, 0.4768, 0.5739], ["Be", 0.8644, 0.7291, 0.5947], ["Be", 0.5688, 0.2507, 0.8097], ["O", 0.7402, 0.682, 0.597], ["O", 0.3636, 0.0331, 0.8871], ["O", 0.2572, 0.3155, 0.489], ["Si", 0.4326, 0.7638, 0.6221], ["O", 0.4617, 0.9709, 0.8129], ["O", 0.8595, 0.8494, 0.6929], ["O", 0.6338, 0.117, 0.9867], ["O", 0.4571, 0.9684, 0.7212], ["O", 0.631, 0.4647, 0.6063], ["O", 0.9704, 0.9504, 0.4927], ["O", 0.6353, 0.1024, 0.4797], ["O", 0.2587, 0.456, 0.9518], ["Be", 0.0162, 0.8551, 0.605], ["Be", 0.1085, 0.4115, 0.8244], ["O", 0.3732, 0.8761, 0.9905], ["O", 0.6856, 0.2975, 0.671], ["Be", 0.2055, 0.8529, 0.6539], ["O", 0.131, 0.1058, 0.8853], ["O", 0.0426, 0.7905, 0.7743], ["O", 0.1401, 0.5706, 0.6578], ["O", 0.2614, 0.9957, 0.6584], ["O", 0.2334, 0.6644, 0.9105], ["Be", 0.8695, 0.973, 0.6706], ["Be", 0.6685, 0.8756, 0.9286], ["O", 0.2432, 0.1079, 0.7275], ["Be", 0.4028, 0.1552, 0.8658], ["O", 0.1296, 0.4771, 0.8729], ["O", 0.2077, 0.0145, 0.9566], ["Be", 0.4177, 0.0732, 0.5388], ["Be", 0.0201, 0.6489, 0.7656], ["O", 0.7411, 0.9451, 0.765], ["Be", 0.1524, 0.7901, 0.7397], ["O", 0.249, 0.79, 0.5085], ["Be", 0.0241, 0.1823, 0.7891], ["O", 0.1211, 0.1263, 0.4633], ["Be", 0.009, 0.9071, 0.7975], ["O", 0.5314, 0.6623, 0.637], ["O", 0.9526, 0.6278, 0.7166], ["Be", 0.6292, 0.0631, 0.867], ["Be", 0.5609, 0.0083, 0.6137], ["Si", 0.2488, 0.5171, 0.9025], ["O", 0.6024, 0.5581, 0.8029], ["O", 0.5019, 0.7678, 0.7666], ["O", 0.9025, 0.8886, 0.8323], ["Be", 0.7073, 0.1601, 0.6755], ["O", 0.3148, 0.7368, 0.6546], ["O", 0.0047, 0.5422, 0.8078], ["Si", 0.2628, 0.5709, 0.7817], ["Be", 0.1681, 0.2608, 0.6033], ["Be", 0.694, 0.4731, 0.8363], ["O", 0.8075, 0.427, 0.7355], ["O", 0.0852, 0.3748, 0.5913], ["O", 0.0031, 0.8055, 0.9525], ["Be", 0.0894, 0.6096, 0.8466], ["Be", 0.81, 0.5838, 0.7177], ["O", 0.157, 0.6194, 0.5747], ["O", 0.2341, 0.6623, 0.8244], ["O", 0.792, 0.7989, 0.9003], ["Be", 0.6562, 0.0696, 0.5337], ["O", 0.4778, 0.3544, 0.8031], ["Be", 0.004, 0.1244, 0.6232], ["Be", 0.1135, 0.3068, 0.6795], ["Be", 0.7119, 0.7018, 0.8705], ["O", 0.8004, 0.3916, 0.8186], ["O", 0.5103, 0.2781, 0.9435], ["Be", 0.6923, 0.5299, 0.907], ["O", 0.4352, 0.2254, 0.5354], ["Si", 0.2259, 0.9999, 0.9036], ["O", 0.8771, 0.376, 0.9881], ["O", 0.1845, 0.8668, 0.8858], ["O", 0.234, 0.2738, 0.6525], ["O", 0.6781, 0.2103, 0.7791], ["O", 0.3636, 0.4813, 0.6673], ["Be", 0.2797, 0.7509, 0.8692], ["Be", 0.974, 0.7572, 0.6843], ["Be", 0.8681, 0.9691, 0.5795], ["O", 0.1643, 0.6203, 0.7441], ["Be", 0.7218, 0.077, 0.785], ["O", 0.6147, 0.4193, 0.8793], ["Be", 0.7881, 0.1828, 0.5802], ["O", 0.9277, 0.2368, 0.7544], ["Be", 0.4395, 0.4963, 0.7091], ["Be", 0.1958, 0.1251, 0.6761], ["O", 0.7192, 0.5322, 0.9551], ["Be", 0.8933, 0.8504, 0.5122], ["Be", 0.3518, 0.8819, 0.5316], ["O", 0.4593, 0.4488, 0.4993], ["Be", 0.8827, 0.8878, 0.9363], ["O", 0.6238, 0.6127, 0.4681], ["Be", 0.5089, 0.5197, 0.8753], ["Be", 0.8804, 0.5028, 0.8313], ["O", 0.4701, 0.2799, 0.6227], ["Si", 0.6253, 0.698, 0.7844], ["O", 0.7781, 0.0537, 0.5579], ["O", 0.1578, 0.8605, 0.5993], ["Be", 0.5038, 0.7404, 0.9078], ["O", 0.5465, 0.0636, 0.5678], ["O", 0.7868, 0.2848, 0.4967], ["O", 0.6829, 0.7767, 0.8258], ["O", 0.5612, 0.7844, 0.9526], ["Be", 0.2272, 0.743, 0.563], ["Be", 0.0762, 0.5462, 0.7023], ["O", 0.9048, 0.2177, 0.6045], ["Be", 0.7191, 0.3942, 0.5766], ["Si", 0.3639, 0.3532, 0.5237], ["Be", 0.0159, 0.112, 0.9192], ["Be", 0.1706, 0.212, 0.8544], ["O", 0.7665, 0.9261, 0.9653], ["O", 0.9739, 0.7241, 0.6287], ["O", 0.3004, 0.4096, 0.5672]]}, "structure_after_r2scan": {"lattice_angstrom": [[10.88, 0.0, 0.0], [0.0, 10.88, 0.0], [0.0, 0.0, 30.124]], "sites_fractional": [["Si", 0.0228, 0.02, 0.4485], ["Si", 0.2186, 0.2308, 0.4432], ["Si", 0.0274, 0.5158, 0.4478], ["Si", 0.2254, 0.7309, 0.4539], ["Si", 0.5236, 0.0137, 0.452], ["Si", 0.733, 0.2238, 0.4536], ["Si", 0.514, 0.5158, 0.4559], ["Si", 0.7261, 0.7173, 0.4526], ["Si", 0.1217, 0.3756, 0.3998], ["Si", 0.3798, 0.1248, 0.4076], ["Si", 0.1276, 0.8741, 0.4064], ["Si", 0.3746, 0.6254, 0.4102], ["Si", 0.6188, 0.3682, 0.4106], ["Si", 0.8726, 0.1217, 0.4066], ["Si", 0.6257, 0.8674, 0.4081], ["Si", 0.873, 0.6194, 0.4073], ["Si", 0.9926, 0.2481, 0.3595], ["Si", 0.254, 0.9978, 0.3616], ["Si", 0.9972, 0.7492, 0.3619], ["Si", 0.2547, 0.5022, 0.3606], ["Si", 0.4988, 0.2508, 0.3613], ["Si", 0.7484, 0.9957, 0.3617], ["Si", 0.4963, 0.7492, 0.3621], ["Si", 0.7479, 0.4935, 0.3627], ["Si", 0.125, 0.125, 0.316], ["Si", 0.375, 0.375, 0.316], ["Si", 0.125, 0.625, 0.316], ["Si", 0.375, 0.875, 0.316], ["Si", 0.625, 0.125, 0.316], ["Si", 0.875, 0.375, 0.316], ["Si", 0.625, 0.625, 0.316], ["Si", 0.875, 0.875, 0.316], ["Si", 0.0, 0.0, 0.2709], ["Si", 0.25, 0.25, 0.2709], ["Si", 0.0, 0.5, 0.2709], ["Si", 0.25, 0.75, 0.2709], ["Si", 0.5, 0.0, 0.2709], ["Si", 0.75, 0.25, 0.2709], ["Si", 0.5, 0.5, 0.2709], ["Si", 0.75, 0.75, 0.2709], ["Si", 0.125, 0.375, 0.2257], ["Si", 0.375, 0.125, 0.2257], ["Si", 0.125, 0.875, 0.2257], ["Si", 0.375, 0.625, 0.2257], ["Si", 0.625, 0.375, 0.2257], ["Si", 0.875, 0.125, 0.2257], ["Si", 0.625, 0.875, 0.2257], ["Si", 0.875, 0.625, 0.2257], ["Si", 0.0, 0.25, 0.1806], ["Si", 0.25, 0.0, 0.1806], ["Si", 0.0, 0.75, 0.1806], ["Si", 0.25, 0.5, 0.1806], ["Si", 0.5, 0.25, 0.1806], ["Si", 0.75, 0.0, 0.1806], ["Si", 0.5, 0.75, 0.1806], ["Si", 0.75, 0.5, 0.1806], ["Si", 0.125, 0.125, 0.1354], ["Si", 0.375, 0.375, 0.1354], ["Si", 0.125, 0.625, 0.1354], ["Si", 0.375, 0.875, 0.1354], ["Si", 0.625, 0.125, 0.1354], ["Si", 0.875, 0.375, 0.1354], ["Si", 0.625, 0.625, 0.1354], ["Si", 0.875, 0.875, 0.1354], ["Si", 0.0011, 0.9999, 0.091], ["Si", 0.2518, 0.2505, 0.0887], ["Si", 0.9976, 0.5035, 0.0899], ["Si", 0.257, 0.7451, 0.09], ["Si", 0.492, 0.0093, 0.0915], ["Si", 0.7498, 0.2496, 0.0904], ["Si", 0.5014, 0.4985, 0.0876], ["Si", 0.7508, 0.7489, 0.0908], ["Si", 0.1223, 0.3744, 0.0458], ["Si", 0.3806, 0.136, 0.0398], ["Si", 0.1308, 0.8761, 0.0484], ["Si", 0.383, 0.6254, 0.0395], ["Si", 0.629, 0.373, 0.0427], ["Si", 0.88, 0.1267, 0.0461], ["Si", 0.6219, 0.8817, 0.0523], ["Si", 0.8741, 0.6313, 0.0426], ["Si", 0.9803, 0.2701, 0.9999], ["Si", 0.2729, 0.9787, 0.0039], ["Si", 0.0272, 0.7395, 0.002], ["Si", 0.2218, 0.5191, 0.0016], ["Si", 0.5381, 0.2301, 0.9921], ["Si", 0.731, 0.0157, 0.0082], ["Si", 0.4922, 0.7892, 0.0014], ["Si", 0.7754, 0.4788, 0.9998], ["O", 0.985, 0.445, 0.4915], ["O", 0.7348, 0.7132, 0.7444], ["O", 0.2419, 0.4309, 0.7957], ["O", 0.3105, 0.0059, 0.5525], ["O", 0.9421, 0.9994, 0.6222], ["Be", 0.7853, 0.8488, 0.732], ["O", 0.7913, 0.5752, 0.8622], ["O", 0.6699, 0.2746, 0.5777], ["O", 0.3898, 0.7728, 0.5704], ["Be", 0.4661, 0.9295, 0.88], ["O", 0.8546, 0.4324, 0.5624], ["Be", 0.6091, 0.3437, 0.628], ["O", 0.0229, 0.7065, 0.8739], ["O", 0.4208, 0.7965, 0.8779], ["Be", 0.9448, 0.3853, 0.7283], ["O", 0.7535, 0.0502, 0.8385], ["O", 0.5538, 0.187, 0.8556], ["O", 0.4603, 0.9655, 0.4981], ["Be", 0.8763, 0.3911, 0.5132], ["Be", 0.7674, 0.9032, 0.8139], ["Be", 0.6962, 0.43, 0.6985], ["Be", 0.1075, 0.7602, 0.9113], ["O", 0.1155, 0.8398, 0.6923], ["O", 0.309, 0.2101, 0.8295], ["Be", 0.9446, 0.1784, 0.7044], ["Be", 0.9137, 0.7858, 0.8681], ["O", 0.5689, 0.459, 0.7211], ["Be", 0.3682, 0.3612, 0.6446], ["Si", 0.6702, 0.6092, 0.628], ["Si", 0.4278, 0.9152, 0.769], ["Be", 0.2068, 0.0195, 0.5859], ["O", 0.0261, 0.212, 0.9544], ["Be", 0.947, 0.3579, 0.5906], ["O", 0.3812, 0.492, 0.8803], ["Be", 0.1017, 0.6622, 0.6174], ["Be", 0.347, 0.3315, 0.8063], ["O", 0.7904, 0.7793, 0.4945], ["O", 0.0525, 0.1889, 0.6709], ["O", 0.7398, 0.5668, 0.6729], ["O", 0.0675, 0.0498, 0.7849], ["O", 0.1253, 0.6225, 0.4647], ["O", 0.3992, 0.5618, 0.7552], ["Be", 0.7938, 0.3257, 0.7724], ["Be", 0.5366, 0.9801, 0.6778], ["Be", 0.3314, 0.0382, 0.7045], ["Be", 0.871, 0.004, 0.8642], ["O", 0.5929, 0.6352, 0.89], ["O", 0.8319, 0.1094, 0.6901], ["O", 0.5988, 0.9611, 0.896], ["O", 0.5025, 0.9077, 0.6337], ["O", 0.9293, 0.0149, 0.9089], ["Be", 0.5224, 0.4741, 0.7701], ["O", 0.1369, 0.1443, 0.591], ["Be", 0.1939, 0.0375, 0.7611], ["O", 0.1194, 0.6254, 0.9904], ["O", 0.0539, 0.4193, 0.7009], ["Be", 0.5253, 0.2314, 0.5769], ["O", 0.6212, 0.0743, 0.6561], ["Be", 0.5564, 0.2942, 0.8945], ["O", 0.2748, 0.905, 0.7614], ["Be", 0.2857, 0.6118, 0.6613], ["O", 0.9145, 0.8519, 0.5632], ["O", 0.076, 0.2752, 0.823], ["Be", 0.1699, 0.4801, 0.5784], ["Be", 0.8724, 0.7426, 0.5938], ["Be", 0.5797, 0.2541, 0.8076], ["O", 0.7479, 0.6956, 0.5965], ["O", 0.3692, 0.0364, 0.887], ["O", 0.2595, 0.3176, 0.4845], ["Si", 0.4385, 0.7757, 0.6216], ["O", 0.4579, 0.0015, 0.8109], ["O", 0.8643, 0.8639, 0.6911], ["O", 0.6369, 0.1164, 0.9865], ["O", 0.4609, 0.9843, 0.7206], ["O", 0.6357, 0.4792, 0.6042], ["O", 0.9697, 0.9569, 0.4922], ["O", 0.6377, 0.107, 0.478], ["O", 0.2522, 0.4571, 0.9529], ["Be", 0.0193, 0.8742, 0.605], ["Be", 0.1197, 0.4119, 0.8251], ["O", 0.3767, 0.8787, 0.9881], ["O", 0.6927, 0.3113, 0.6682], ["Be", 0.2078, 0.885, 0.6541], ["O", 0.1395, 0.1118, 0.8847], ["O", 0.0513, 0.8003, 0.7745], ["O", 0.1491, 0.5937, 0.6569], ["O", 0.2704, 0.0211, 0.66], ["O", 0.2328, 0.6688, 0.9111], ["Be", 0.8732, 0.9883, 0.6685], ["Be", 0.6773, 0.8762, 0.93], ["O", 0.2467, 0.13, 0.7288], ["Be", 0.4087, 0.1133, 0.8434], ["O", 0.1374, 0.4815, 0.8715], ["O", 0.209, 0.016, 0.9563], ["Be", 0.4211, 0.0788, 0.537], ["Be", 0.0294, 0.6583, 0.765], ["O", 0.7512, 0.9534, 0.7651], ["Be", 0.1585, 0.8105, 0.7398], ["O", 0.268, 0.7808, 0.5043], ["Be", 0.0283, 0.1932, 0.7859], ["O", 0.123, 0.1275, 0.4623], ["Be", 0.0153, 0.9166, 0.7974], ["O", 0.5392, 0.6759, 0.6369], ["O", 0.9585, 0.6437, 0.7156], ["Be", 0.6358, 0.0699, 0.8674], ["Be", 0.5658, 0.0219, 0.6129], ["Si", 0.2521, 0.5207, 0.9042], ["O", 0.6085, 0.5656, 0.8005], ["O", 0.506, 0.7868, 0.7699], ["O", 0.9101, 0.8952, 0.8324], ["Be", 0.7127, 0.1738, 0.674], ["O", 0.3227, 0.7532, 0.6546], ["O", 0.0097, 0.5522, 0.8063], ["Si", 0.269, 0.5749, 0.7809], ["Be", 0.1896, 0.2761, 0.5982], ["Be", 0.6993, 0.4784, 0.8345], ["O", 0.8142, 0.4387, 0.7332], ["O", 0.0802, 0.389, 0.6053], ["O", 0.0074, 0.807, 0.9526], ["Be", 0.0957, 0.6142, 0.8459], ["Be", 0.8168, 0.5967, 0.7161], ["O", 0.1729, 0.6222, 0.5736], ["O", 0.2419, 0.6635, 0.8241], ["O", 0.7975, 0.8025, 0.9], ["Be", 0.6549, 0.0728, 0.5313], ["O", 0.4839, 0.3524, 0.7959], ["Be", 0.0114, 0.1401, 0.619], ["Be", 0.1068, 0.3382, 0.6629], ["Be", 0.7191, 0.7042, 0.8704], ["O", 0.8069, 0.399, 0.8159], ["O", 0.5164, 0.2763, 0.9418], ["Be", 0.6989, 0.5271, 0.9058], ["O", 0.4362, 0.2318, 0.5338], ["Si", 0.2313, 0.004, 0.9035], ["O", 0.88, 0.3762, 0.9877], ["O", 0.1895, 0.8711, 0.8851], ["O", 0.2444, 0.2864, 0.6506], ["O", 0.6911, 0.2166, 0.7772], ["O", 0.3694, 0.4961, 0.6662], ["Be", 0.2849, 0.7541, 0.8705], ["Be", 0.9816, 0.7738, 0.6837], ["Be", 0.8714, 0.9823, 0.5768], ["O", 0.1702, 0.6248, 0.7436], ["Be", 0.7333, 0.0844, 0.7852], ["O", 0.6179, 0.4186, 0.8762], ["Be", 0.7898, 0.1949, 0.5752], ["O", 0.9384, 0.251, 0.7505], ["Be", 0.4472, 0.5112, 0.7076], ["Be", 0.2012, 0.1526, 0.6761], ["O", 0.7225, 0.5273, 0.9538], ["Be", 0.8936, 0.856, 0.5113], ["Be", 0.357, 0.8877, 0.5276], ["O", 0.4473, 0.4622, 0.5025], ["Be", 0.8903, 0.8929, 0.9375], ["O", 0.622, 0.6149, 0.4703], ["Be", 0.5134, 0.5201, 0.8767], ["Be", 0.8869, 0.5094, 0.8295], ["O", 0.4754, 0.296, 0.6206], ["Si", 0.6298, 0.708, 0.7838], ["O", 0.7766, 0.0627, 0.5557], ["O", 0.1568, 0.8907, 0.6036], ["Be", 0.5095, 0.7336, 0.9094], ["O", 0.5478, 0.0755, 0.5672], ["O", 0.7906, 0.2889, 0.4968], ["O", 0.6926, 0.7817, 0.8254], ["O", 0.5666, 0.7832, 0.9531], ["Be", 0.2637, 0.7154, 0.5521], ["Be", 0.0811, 0.5608, 0.7], ["O", 0.9062, 0.2271, 0.6], ["Be", 0.7215, 0.4084, 0.5737], ["Si", 0.3572, 0.3535, 0.5216], ["Be", 0.025, 0.1167, 0.9197], ["Be", 0.1763, 0.1993, 0.8467], ["O", 0.7735, 0.9273, 0.9664], ["O", 0.9829, 0.7399, 0.6274], ["O", 0.2745, 0.3866, 0.5658]]}, "definitions": "The barrier for holes is the channel's valence edge less the insulator's, and that for electrons is the insulator's conduction edge less the channel's. By our own rule, the glass's valence edge passes over one filled level for every 20 anions, which in oxides usually puts it 0.2 to 0.7 eV under the highest, and with nitrogen can put it further. Its conduction edge passes over up to as many empty levels that are spread over fewer than ten atoms.", "run_times": ["r²SCAN and HSE06 on the channel's crystal in our DFT code (8 atoms): 26 s on 16 vCPUs (Intel Xeon).", "melt, quench and vibrations of the glass with PET-MAD, 6 runs (145 atoms): 2,583 to 5,007 s each on 4 vCPUs (AMD EPYC).", "r²SCAN relaxation of the glass in our DFT code, 6 runs (145 atoms): 66 to 202 s each on 16 vCPUs (AMD EPYC).", "levels of the glass in our DFT code, once with HSE06 and twice with dielectric-dependent PBE0, 6 runs (145 atoms): 202 to 421 s each on 16 vCPUs (AMD EPYC, Intel Xeon).", "melt and quench of the insulator on the channel with PET-MAD, 10 runs (264 atoms): 854 to 2,635 s each on 16 vCPUs (AMD EPYC, Intel Xeon).", "r²SCAN relaxation of the stack in our DFT code, 10 runs (264 atoms): 91 to 209 s each on 16 vCPUs (AMD EPYC, Intel Xeon)."]}